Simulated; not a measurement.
{"formula": "ScTiNi2H6", "space_group": "Amm2", "property": "plasma frequency and Fermi velocity", "method": {"name": "r²SCAN", "program": "The DFT code and BoltzTraP2 26.3.1", "known_error": "In our tests on 28 metals, its plasma frequencies missed the measured ones by 13% in the median and were mostly too high, most of all in the magnets Fe and FeSn, at 1.7 and 2.6 times the measured."}, "notes": ["BoltzTraP2 interpolated the bands from 478 irreducible k-points. The sums over the Fermi surface are at 300 K, without spin–orbit coupling. The plasma frequency is Drude's, unscreened. All electrons are taken to have one mean free path λ, which isn't calculated. Correlations that make electrons heavier are left out."], "structure": {"cell": {"a": 4.248, "b": 3.333, "c": 10.249}, "sites": [["Sc", "2a", 0, 0, 0], ["Ti", "2b", 0.5, 0, 0.2819], ["Ni", "2a", 0, 0, 0.7146], ["Ni", "2b", 0.5, 0, 0.5711], ["H", "2a", 0, 0, 0.2154], ["H", "2b", 0.5, 0, 0.0834], ["H", "4c", 0.2635, 0, 0.4468], ["H", "4c", 0.2727, 0, 0.8222]], "relaxed_in": "r²SCAN", "starting_structure": "a calculated one, made by putting other elements into a structure from the Materials Project or the Crystallography Open Database and relaxing it with the learned potential PET-OMat"}, "values": {"plasma_frequency_eV": 3.81, "rms_fermi_velocity_1e5_m_per_s": 3.64, "resistivity_times_mean_free_path_1e-16_ohm_m2": 13.5, "lowest_plasma_frequency_eV": 2.67, "highest_plasma_frequency_eV": 4.95, "resistivity_times_mean_free_path_along_best_axis_1e-16_ohm_m2": 9.18, "resistivity_times_mean_free_path_along_worst_axis_1e-16_ohm_m2": 22.5}, "ground_state": {"method": "r²SCAN", "program": "dft", "energy_above_hull_meV_per_atom": 12, "magnetic_order": "none"}, "notes_on_the_results": {"notes": ["The plasma frequency is 4.95 eV along b, 3.45 along a and 2.67 along c, with a root mean square of 3.81. On their own k-mesh, these sums have 0.30 states per eV and atom at the Fermi level.", "The resistivity times λ is 9.18 × 10⁻¹⁶ Ω m² along b, 14.7 along a and 22.5 along c, with a harmonic mean of 13.5."]}, "run_times": {"this_property": ["r²SCAN single point with band energies (10 atoms, 576 k-points, bands at 192 k-points): 29 s on 4 vCPUs (Intel Xeon).", "r²SCAN single point with band energies, 2 runs (10 atoms, 576 k-points): 10 s (bands at 320 k-points) and 15 s (bands at 478 k-points) on 16 vCPUs.", "BoltzTraP2, band interpolation and Boltzmann transport, 2 runs (10 atoms, 4 bands): 4 s (192 irreducible k-points) and 7 s (478 irreducible k-points) on 4 vCPUs (AMD EPYC).", "Together these used 9.3 vCPU-minutes."]}}